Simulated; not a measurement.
{"material": "amorphous Ho₀.₇Si₀.₃O₁.₄₁N₀.₁₆ on Ge", "family": "amorphous insulators on silicon, germanium and other cubic channels", "design": {"channel": "Ge", "host": "Ho", "guest": "Si", "share": 0.3, "nitrogen": 0.1}, "what": "one periodic stack of amorphous Ho₀.₇Si₀.₃O₁.₄₁N₀.₁₆ and Ge(001), with two interfaces", "formula": "Ho35Ge88N9O85Si15", "method": "A stack is periodic, with two abrupt interfaces on Ge(001), and has no native oxide, interlayer, hydrogen or fixed charge. The insulator has just enough extra anions to take the electrons of the faces' cut bonds. The insulator was melted and quenched between the faces by the learned potential PET-MAD, with every mass set to 25 u, under restraints that keep the channel whole, its back bonds free of anions, the anions apart and the film unpolarised. Then r²SCAN relaxed it for up to about eight steps at one k-point, with the channel's inner planes held, and lined up the two sides by the potentials at their atoms. The insulator's edges are medians over 6 cells of the glass alone, which PET-MAD quenched and r²SCAN relaxed. They are from PBE0 with 1/ε∞ of exact exchange, in one snapshot of PET-MAD's zero-point and 300 K vibrations. The channel's edges are HSE06's at r²SCAN's lattice, with the valence edge raised as spin–orbit coupling raises r²SCAN's. The code is our DFT code, but for the channel's lattice and spin–orbit shift and the glass's ε∞, which are VASP's.", "check_against_measurements": {"summary": "This method failed its check, against internal photoemission from one group on 12 channels and photoemission from seven groups on silicon. Between channels, a change in the insulator's conduction edge over the channel's valence edge was 0.68 eV off (root mean square), where 0.5 was allowed and predicting no change gives 0.70. A change of insulator was 0.69 eV off for electrons, against 0.64, and 0.87 for holes, against 0.92. Without silica, both were about twice as far off as predicting no change. Against internal photoemission, the conduction edges of insulators other than silica lay 0.5 eV too low on silicon, on average, and 0.5 eV too high on germanium. Barriers for holes were 0.7 eV too high on average, and Al₂O₃'s and HfO₂'s on silicon 0.9 to 2.3 eV too high. Nine of the alloy channels weren't compared, SiGe among them. The channel's gap, which the barrier for electrons subtracts, is unchecked, as are the density, the permittivity and the bonds.", "properties": {}}, "known_limit": "Where our DFT code holds a lanthanide's 4f shell in the core, it uses pslibrary's PAW files with an added f projector. That projector was set by agreement with VASP, so a repeat in VASP isn't wholly independent.", "caveats": ["The potential feels no long-range field, and it sets where the ions near the interface end up, and so the interface's dipole. Melting eight pairs again in r²SCAN moved their mean barriers by up to 0.7 eV, and the standard errors leave that out.", "A stack has a gap if r²SCAN gives it over 0.3 eV at its one k-point. The others are averaged in, and the mean is unsound if they are the majority.", "The learned potential treated Ho as Y. DFT has Ho with its 4f shell in the core, so the edges leave out any 4f levels.", "By our own rule, a cell is partly crystallised if its cations' strongest Bragg peak is over half a perfect crystal's. Glassy ones have 0.15 to 0.4 of it, and some lie between.", "The hybrid's gaps of these glasses can miss those of real films by about 2 eV either way. Silica's is 9.9 eV against a measured 8.9 (Afanas'ev and Stesmans, 2000)."], "this_stack": {"electron_barrier_ev": 2.354, "hole_barrier_ev": 2.62, "r2scan_gap_at_one_k_point_ev": 0.787}, "mean_of_all_stacks": {"electron_barrier_ev": 2.569, "hole_barrier_ev": 2.404, "percent_with_a_gap": 90.0}, "partly_crystallised": false, "strongest_bragg_peak_of_the_cations": 0.203, "mean_atom_of_the_channel_faces": {"bonds_to_insulator_anions": 2.062, "bonds_to_insulator_cations": 0.0, "bonds_along_the_face": 0.0, "share_with_under_four_bonds": 0.0}, "largest_force_left_ev_angstrom": 0.375, "quench_ps": 13.8, "structure_from_learned_potential": {"lattice_angstrom": [[11.361, 0.0, 0.0], [0.0, 11.361, 0.0], [0.0, 0.0, 31.863]], "sites_fractional": [["Ge", 0.0423, 0.0524, 0.4473], ["Ge", 0.2492, 0.2529, 0.4379], ["Ge", 0.0395, 0.5194, 0.4498], ["Ge", 0.22, 0.7577, 0.4432], ["Ge", 0.5109, 0.0137, 0.4533], ["Ge", 0.7298, 0.2309, 0.4451], ["Ge", 0.4572, 0.4569, 0.4468], ["Ge", 0.7885, 0.742, 0.4511], ["Ge", 0.1309, 0.3869, 0.3977], ["Ge", 0.3835, 0.1215, 0.4009], ["Ge", 0.1128, 0.8903, 0.3987], ["Ge", 0.3713, 0.63, 0.4064], ["Ge", 0.6129, 0.3681, 0.4015], ["Ge", 0.8824, 0.133, 0.4015], ["Ge", 0.6337, 0.8676, 0.4106], ["Ge", 0.8824, 0.608, 0.4029], ["Ge", 0.0021, 0.2575, 0.3562], ["Ge", 0.2527, 0.001, 0.3565], ["Ge", 0.9942, 0.7479, 0.3573], ["Ge", 0.257, 0.5095, 0.3559], ["Ge", 0.4986, 0.2461, 0.3549], ["Ge", 0.7517, 0.9981, 0.3604], ["Ge", 0.5052, 0.7514, 0.3614], ["Ge", 0.7469, 0.4948, 0.3585], ["Ge", 0.125, 0.125, 0.312], ["Ge", 0.375, 0.375, 0.312], ["Ge", 0.125, 0.625, 0.312], ["Ge", 0.375, 0.875, 0.312], ["Ge", 0.625, 0.125, 0.312], ["Ge", 0.875, 0.375, 0.312], ["Ge", 0.625, 0.625, 0.312], ["Ge", 0.875, 0.875, 0.312], ["Ge", 0.0, 0.0, 0.2674], ["Ge", 0.25, 0.25, 0.2674], ["Ge", 0.0, 0.5, 0.2674], ["Ge", 0.25, 0.75, 0.2674], ["Ge", 0.5, 0.0, 0.2674], ["Ge", 0.75, 0.25, 0.2674], ["Ge", 0.5, 0.5, 0.2674], ["Ge", 0.75, 0.75, 0.2674], ["Ge", 0.125, 0.375, 0.2228], ["Ge", 0.375, 0.125, 0.2228], ["Ge", 0.125, 0.875, 0.2228], ["Ge", 0.375, 0.625, 0.2228], ["Ge", 0.625, 0.375, 0.2228], ["Ge", 0.875, 0.125, 0.2228], ["Ge", 0.625, 0.875, 0.2228], ["Ge", 0.875, 0.625, 0.2228], ["Ge", 0.0, 0.25, 0.1783], ["Ge", 0.25, 0.0, 0.1783], ["Ge", 0.0, 0.75, 0.1783], ["Ge", 0.25, 0.5, 0.1783], ["Ge", 0.5, 0.25, 0.1783], ["Ge", 0.75, 0.0, 0.1783], ["Ge", 0.5, 0.75, 0.1783], ["Ge", 0.75, 0.5, 0.1783], ["Ge", 0.125, 0.125, 0.1337], ["Ge", 0.375, 0.375, 0.1337], ["Ge", 0.125, 0.625, 0.1337], ["Ge", 0.375, 0.875, 0.1337], ["Ge", 0.625, 0.125, 0.1337], ["Ge", 0.875, 0.375, 0.1337], ["Ge", 0.625, 0.625, 0.1337], ["Ge", 0.875, 0.875, 0.1337], ["Ge", 0.0113, 0.9895, 0.0926], ["Ge", 0.2569, 0.2457, 0.092], ["Ge", 0.0045, 0.4966, 0.0875], ["Ge", 0.2523, 0.7442, 0.0876], ["Ge", 0.5111, 0.9954, 0.0885], ["Ge", 0.7564, 0.2428, 0.0859], ["Ge", 0.5074, 0.4961, 0.085], ["Ge", 0.7548, 0.7449, 0.0847], ["Ge", 0.1398, 0.3687, 0.0473], ["Ge", 0.3836, 0.1248, 0.0491], ["Ge", 0.1142, 0.8577, 0.0448], ["Ge", 0.379, 0.626, 0.0395], ["Ge", 0.632, 0.3624, 0.0385], ["Ge", 0.8951, 0.1077, 0.0465], ["Ge", 0.638, 0.8817, 0.0381], ["Ge", 0.8859, 0.6158, 0.039], ["Ge", 0.0452, 0.2155, 0.0057], ["Ge", 0.2486, 0.9985, 0.0118], ["Ge", 0.0006, 0.7357, 0.9841], ["Ge", 0.2773, 0.4656, 0.9986], ["Ge", 0.4957, 0.2337, 0.9962], ["Ge", 0.8142, 0.9622, 0.9956], ["Ge", 0.4688, 0.7975, 0.9978], ["Ge", 0.752, 0.4947, 0.9924], ["O", 0.1765, 0.1402, 0.8323], ["O", 0.53, 0.5485, 0.741], ["N", 0.7293, 0.6206, 0.5812], ["O", 0.7963, 0.4413, 0.9424], ["O", 0.3468, 0.3503, 0.4713], ["Si", 0.5963, 0.6493, 0.9353], ["O", 0.3141, 0.7007, 0.8051], ["O", 0.3872, 0.3539, 0.9797], ["O", 0.2165, 0.4542, 0.7686], ["O", 0.4715, 0.3521, 0.6666], ["O", 0.2975, 0.7807, 0.8985], ["Ho", 0.7659, 0.0501, 0.5244], ["Ho", 0.0534, 0.3662, 0.7258], ["O", 0.6476, 0.1161, 0.7922], ["O", 0.2417, 0.7628, 0.6487], ["Si", 0.7907, 0.712, 0.5457], ["O", 0.3312, 0.5197, 0.6971], ["Ho", 0.2163, 0.6225, 0.6055], ["O", 0.8196, 0.7809, 0.8213], ["Si", 0.981, 0.5159, 0.5456], ["N", 0.5303, 0.1395, 0.9531], ["O", 0.9903, 0.3698, 0.7981], ["O", 0.8741, 0.4276, 0.5605], ["O", 0.0629, 0.8148, 0.8786], ["O", 0.4123, 0.2362, 0.5689], ["Ho", 0.6638, 0.6767, 0.7876], ["O", 0.5086, 0.5493, 0.915], ["Ho", 0.1902, 0.6492, 0.758], ["Si", 0.9464, 0.06, 0.6003], ["O", 0.6423, 0.1061, 0.4677], ["O", 0.8452, 0.066, 0.7226], ["O", 0.7316, 0.351, 0.6386], ["Ho", 0.13, 0.9319, 0.8216], ["Ho", 0.391, 0.4127, 0.5461], ["O", 0.1362, 0.3432, 0.8874], ["O", 0.2342, 0.9298, 0.7658], ["O", 0.345, 0.9872, 0.8401], ["O", 0.3342, 0.4621, 0.8498], ["O", 0.831, 0.0658, 0.955], ["O", 0.2267, 0.8458, 0.4886], ["Si", 0.8299, 0.0699, 0.904], ["Ho", 0.6431, 0.0122, 0.7198], ["O", 0.2136, 0.4839, 0.9487], ["O", 0.8613, 0.7395, 0.7431], ["O", 0.2322, 0.3058, 0.6859], ["O", 0.552, 0.299, 0.7579], ["O", 0.7773, 0.3593, 0.8261], ["O", 0.1539, 0.252, 0.5554], ["Si", 0.4416, 0.6114, 0.7077], ["O", 0.912, 0.8205, 0.4661], ["Ho", 0.8431, 0.1987, 0.6686], ["O", 0.8368, 0.0242, 0.6303], ["Ho", 0.8482, 0.4957, 0.6323], ["Ho", 0.9999, 0.2492, 0.5159], ["O", 0.6437, 0.6103, 0.9816], ["N", 0.4557, 0.0589, 0.7468], ["N", 0.7821, 0.5484, 0.696], ["Ho", 0.4013, 0.9639, 0.9105], ["O", 0.6512, 0.1697, 0.6767], ["O", 0.5736, 0.542, 0.8274], ["Ho", 0.6747, 0.9203, 0.6071], ["O", 0.0166, 0.5617, 0.727], ["Si", 0.337, 0.3956, 0.6688], ["Ho", 0.3578, 0.371, 0.9089], ["Ho", 0.6538, 0.385, 0.705], ["O", 0.9813, 0.3615, 0.6612], ["O", 0.5492, 0.307, 0.891], ["Si", 0.1689, 0.8317, 0.9127], ["Ho", 0.0094, 0.4527, 0.9244], ["Ho", 0.1785, 0.3447, 0.8229], ["N", 0.9559, 0.9556, 0.7818], ["O", 0.3722, 0.6078, 0.5639], ["O", 0.8872, 0.8412, 0.9673], ["O", 0.0643, 0.5059, 0.5879], ["O", 0.9681, 0.6376, 0.9406], ["Ho", 0.6587, 0.9433, 0.8337], ["Ho", 0.4072, 0.6564, 0.8616], ["Si", 0.3212, 0.1296, 0.8419], ["Ho", 0.3443, 0.8259, 0.5454], ["O", 0.5282, 0.8013, 0.8411], ["O", 0.9092, 0.5165, 0.8623], ["Ho", 0.8755, 0.7541, 0.8921], ["O", 0.7035, 0.6589, 0.9019], ["O", 0.7414, 0.657, 0.4983], ["Ho", 0.157, 0.931, 0.6333], ["Ho", 0.0269, 0.8381, 0.5247], ["O", 0.897, 0.1495, 0.5642], ["Ho", 0.7014, 0.4611, 0.5295], ["O", 0.952, 0.1064, 0.8821], ["O", 0.522, 0.7736, 0.9434], ["O", 0.434, 0.9942, 0.5007], ["O", 0.3839, 0.7328, 0.7253], ["Ho", 0.6816, 0.4507, 0.8811], ["Si", 0.922, 0.8078, 0.7841], ["Ho", 0.4442, 0.4297, 0.793], ["Si", 0.8764, 0.5956, 0.7316], ["O", 0.644, 0.0858, 0.5759], ["Ho", 0.8355, 0.2042, 0.784], ["O", 0.8259, 0.3057, 0.7299], ["O", 0.3623, 0.9135, 0.9803], ["O", 0.3092, 0.9992, 0.6675], ["O", 0.9365, 0.6576, 0.542], ["Ho", 0.1246, 0.3085, 0.6193], ["O", 0.1971, 0.9738, 0.911], ["O", 0.5639, 0.4235, 0.5757], ["O", 0.1359, 0.7875, 0.9597], ["O", 0.6172, 0.8571, 0.7685], ["N", 0.0247, 0.4523, 0.5001], ["O", 0.0419, 0.164, 0.7452], ["O", 0.2884, 0.4303, 0.6213], ["O", 0.1582, 0.1113, 0.9829], ["Si", 0.8843, 0.4524, 0.8175], ["Ho", 0.2961, 0.121, 0.5362], ["Si", 0.983, 0.029, 0.7351], ["O", 0.9671, 0.0394, 0.4964], ["O", 0.0123, 0.2774, 0.9564], ["O", 0.5016, 0.6445, 0.6639], ["O", 0.7896, 0.9405, 0.8858], ["N", 0.7878, 0.8595, 0.5479], ["O", 0.5251, 0.4795, 0.4957], ["O", 0.0171, 0.9478, 0.5826], ["Ho", 0.542, 0.6197, 0.5994], ["O", 0.7315, 0.1728, 0.8945], ["Ho", 0.1171, 0.1564, 0.9105], ["O", 0.5996, 0.9035, 0.669], ["Si", 0.5881, 0.1723, 0.9054], ["O", 0.0504, 0.7473, 0.7928], ["Si", 0.5085, 0.1696, 0.7772], ["Ho", 0.5722, 0.2416, 0.6137], ["O", 0.0384, 0.1334, 0.6302], ["O", 0.5478, 0.0565, 0.8771], ["Ho", 0.4124, 0.8683, 0.7828], ["O", 0.3247, 0.1722, 0.8921], ["O", 0.1678, 0.7595, 0.5645], ["O", 0.785, 0.2809, 0.4943], ["O", 0.8367, 0.5468, 0.7815], ["Ho", 0.2592, 0.0775, 0.7238], ["O", 0.2759, 0.9779, 0.5766], ["N", 0.3951, 0.2233, 0.8098], ["O", 0.4974, 0.8122, 0.5943], ["N", 0.1506, 0.1621, 0.4703], ["O", 0.1229, 0.6477, 0.4633], ["Ho", 0.4208, 0.8426, 0.6615], ["O", 0.0684, 0.9749, 0.6995]]}, "structure_after_r2scan": {"lattice_angstrom": [[11.361, 0.0, 0.0], [0.0, 11.361, 0.0], [0.0, 0.0, 31.863]], "sites_fractional": [["Ge", 0.0351, 0.0546, 0.448], ["Ge", 0.2421, 0.2541, 0.4376], ["Ge", 0.0256, 0.5187, 0.4492], ["Ge", 0.2098, 0.7513, 0.445], ["Ge", 0.5004, 0.0156, 0.453], ["Ge", 0.7211, 0.2323, 0.4454], ["Ge", 0.45, 0.4582, 0.4469], ["Ge", 0.7843, 0.7492, 0.4514], ["Ge", 0.1215, 0.3861, 0.3982], ["Ge", 0.3767, 0.1228, 0.4009], ["Ge", 0.109, 0.8884, 0.4009], ["Ge", 0.3661, 0.6316, 0.4072], ["Ge", 0.6065, 0.3697, 0.4019], ["Ge", 0.8764, 0.1339, 0.4023], ["Ge", 0.6277, 0.8704, 0.4115], ["Ge", 0.8759, 0.615, 0.4028], ["Ge", 0.9986, 0.2545, 0.3557], ["Ge", 0.2487, 0.9976, 0.3566], ["Ge", 0.9935, 0.7489, 0.357], ["Ge", 0.2529, 0.5072, 0.3565], ["Ge", 0.4961, 0.2444, 0.3547], ["Ge", 0.7488, 0.9975, 0.3603], ["Ge", 0.5036, 0.7494, 0.361], ["Ge", 0.7458, 0.4953, 0.3581], ["Ge", 0.125, 0.125, 0.312], ["Ge", 0.375, 0.375, 0.312], ["Ge", 0.125, 0.625, 0.312], ["Ge", 0.375, 0.875, 0.312], ["Ge", 0.625, 0.125, 0.312], ["Ge", 0.875, 0.375, 0.312], ["Ge", 0.625, 0.625, 0.312], ["Ge", 0.875, 0.875, 0.312], ["Ge", 0.0, 0.0, 0.2674], ["Ge", 0.25, 0.25, 0.2674], ["Ge", 0.0, 0.5, 0.2674], ["Ge", 0.25, 0.75, 0.2674], ["Ge", 0.5, 0.0, 0.2674], ["Ge", 0.75, 0.25, 0.2674], ["Ge", 0.5, 0.5, 0.2674], ["Ge", 0.75, 0.75, 0.2674], ["Ge", 0.125, 0.375, 0.2228], ["Ge", 0.375, 0.125, 0.2228], ["Ge", 0.125, 0.875, 0.2228], ["Ge", 0.375, 0.625, 0.2228], ["Ge", 0.625, 0.375, 0.2228], ["Ge", 0.875, 0.125, 0.2228], ["Ge", 0.625, 0.875, 0.2228], ["Ge", 0.875, 0.625, 0.2228], ["Ge", 0.0, 0.25, 0.1783], ["Ge", 0.25, 0.0, 0.1783], ["Ge", 0.0, 0.75, 0.1783], ["Ge", 0.25, 0.5, 0.1783], ["Ge", 0.5, 0.25, 0.1783], ["Ge", 0.75, 0.0, 0.1783], ["Ge", 0.5, 0.75, 0.1783], ["Ge", 0.75, 0.5, 0.1783], ["Ge", 0.125, 0.125, 0.1337], ["Ge", 0.375, 0.375, 0.1337], ["Ge", 0.125, 0.625, 0.1337], ["Ge", 0.375, 0.875, 0.1337], ["Ge", 0.625, 0.125, 0.1337], ["Ge", 0.875, 0.375, 0.1337], ["Ge", 0.625, 0.625, 0.1337], ["Ge", 0.875, 0.875, 0.1337], ["Ge", 0.0077, 0.9922, 0.0916], ["Ge", 0.2573, 0.2456, 0.0919], ["Ge", 0.0002, 0.4991, 0.0879], ["Ge", 0.2481, 0.7478, 0.0878], ["Ge", 0.506, 0.9992, 0.0884], ["Ge", 0.7522, 0.2471, 0.0866], ["Ge", 0.5021, 0.5016, 0.0847], ["Ge", 0.7517, 0.7441, 0.085], ["Ge", 0.1344, 0.3685, 0.049], ["Ge", 0.3808, 0.1274, 0.046], ["Ge", 0.1109, 0.8593, 0.0435], ["Ge", 0.3668, 0.6272, 0.038], ["Ge", 0.6265, 0.3687, 0.039], ["Ge", 0.887, 0.1121, 0.0466], ["Ge", 0.626, 0.8772, 0.0395], ["Ge", 0.8823, 0.6181, 0.0376], ["Ge", 0.0399, 0.2169, 0.0066], ["Ge", 0.2434, 0.0005, 0.0096], ["Ge", 0.9874, 0.7474, 0.9834], ["Ge", 0.2584, 0.4692, 0.9974], ["Ge", 0.4883, 0.252, 0.9955], ["Ge", 0.7928, 0.9683, 0.9993], ["Ge", 0.4553, 0.8006, 0.9967], ["Ge", 0.7435, 0.4989, 0.9919], ["O", 0.1548, 0.15, 0.83], ["O", 0.5111, 0.5534, 0.7378], ["N", 0.7099, 0.635, 0.5806], ["O", 0.7833, 0.4489, 0.9409], ["O", 0.3389, 0.3528, 0.4714], ["Si", 0.5883, 0.6501, 0.9354], ["O", 0.3149, 0.6981, 0.8043], ["O", 0.374, 0.3672, 0.9796], ["O", 0.2164, 0.4683, 0.7704], ["O", 0.4521, 0.36, 0.6647], ["O", 0.2764, 0.777, 0.896], ["Ho", 0.7501, 0.0667, 0.525], ["Ho", 0.0515, 0.38, 0.7258], ["O", 0.6297, 0.1224, 0.7907], ["O", 0.2347, 0.7682, 0.6483], ["Si", 0.777, 0.7244, 0.5458], ["O", 0.3123, 0.5312, 0.6935], ["Ho", 0.2034, 0.6353, 0.6034], ["O", 0.8065, 0.7906, 0.8175], ["Si", 0.9624, 0.5247, 0.5458], ["N", 0.517, 0.1915, 0.9456], ["O", 0.9911, 0.3962, 0.796], ["O", 0.8559, 0.4422, 0.5648], ["O", 0.0482, 0.8261, 0.8761], ["O", 0.4013, 0.2502, 0.5676], ["Ho", 0.6557, 0.6709, 0.7731], ["O", 0.5069, 0.5454, 0.914], ["Ho", 0.1821, 0.6628, 0.7586], ["Si", 0.9268, 0.0796, 0.6018], ["O", 0.6312, 0.1081, 0.4675], ["O", 0.8257, 0.0774, 0.7216], ["O", 0.713, 0.3651, 0.6398], ["Ho", 0.1127, 0.946, 0.8212], ["Ho", 0.3806, 0.4259, 0.5457], ["O", 0.0759, 0.3488, 0.8826], ["O", 0.2191, 0.9264, 0.7655], ["O", 0.3257, 0.0025, 0.8374], ["O", 0.3284, 0.4643, 0.8533], ["O", 0.7688, 0.0604, 0.9561], ["O", 0.2094, 0.8372, 0.491], ["Si", 0.8122, 0.0558, 0.9071], ["Ho", 0.6254, 0.0286, 0.7178], ["O", 0.1827, 0.4854, 0.9503], ["O", 0.8548, 0.753, 0.74], ["O", 0.21, 0.3236, 0.6823], ["O", 0.5323, 0.3075, 0.7569], ["O", 0.7763, 0.3718, 0.8237], ["O", 0.1376, 0.2581, 0.5562], ["Si", 0.4226, 0.6201, 0.7052], ["O", 0.9133, 0.8172, 0.4675], ["Ho", 0.8276, 0.2166, 0.6698], ["O", 0.8142, 0.0428, 0.63], ["Ho", 0.8262, 0.5092, 0.6348], ["Ho", 0.9896, 0.2522, 0.5147], ["O", 0.6351, 0.6143, 0.9817], ["N", 0.4389, 0.0623, 0.7462], ["N", 0.7604, 0.5651, 0.6993], ["Ho", 0.3962, 0.9428, 0.9007], ["O", 0.6312, 0.1828, 0.6761], ["O", 0.565, 0.5616, 0.823], ["Ho", 0.6602, 0.9331, 0.6067], ["O", 0.0101, 0.5744, 0.7247], ["Si", 0.3191, 0.4075, 0.6652], ["Ho", 0.3945, 0.3655, 0.9086], ["Ho", 0.6298, 0.3923, 0.7044], ["O", 0.9619, 0.3849, 0.6628], ["O", 0.5614, 0.3145, 0.8776], ["Si", 0.1538, 0.8426, 0.9103], ["Ho", 0.9911, 0.4584, 0.9269], ["Ho", 0.1697, 0.3584, 0.8266], ["N", 0.9441, 0.9682, 0.7803], ["O", 0.3557, 0.6253, 0.5618], ["O", 0.8728, 0.8548, 0.9725], ["O", 0.0558, 0.5158, 0.5854], ["O", 0.9517, 0.6513, 0.9397], ["Ho", 0.645, 0.9427, 0.8333], ["Ho", 0.3976, 0.6588, 0.8619], ["Si", 0.2996, 0.1436, 0.8395], ["Ho", 0.3307, 0.8423, 0.5451], ["O", 0.49, 0.8351, 0.8512], ["O", 0.8869, 0.539, 0.8607], ["Ho", 0.8665, 0.749, 0.8856], ["O", 0.6913, 0.6673, 0.9011], ["O", 0.73, 0.667, 0.4984], ["Ho", 0.1487, 0.931, 0.6295], ["Ho", 0.0068, 0.856, 0.5282], ["O", 0.8813, 0.1618, 0.5628], ["Ho", 0.6883, 0.4758, 0.5311], ["O", 0.9467, 0.0803, 0.8961], ["O", 0.5055, 0.7688, 0.9428], ["O", 0.4193, 0.9966, 0.5], ["O", 0.3683, 0.741, 0.7245], ["Ho", 0.6799, 0.4715, 0.8751], ["Si", 0.9109, 0.8199, 0.7821], ["Ho", 0.424, 0.4404, 0.7919], ["Si", 0.8706, 0.608, 0.7301], ["O", 0.6271, 0.0971, 0.5755], ["Ho", 0.8098, 0.2151, 0.7823], ["O", 0.7949, 0.3165, 0.7298], ["O", 0.3577, 0.9193, 0.9768], ["O", 0.2933, 0.0029, 0.6669], ["O", 0.9223, 0.6686, 0.5438], ["Ho", 0.1005, 0.3309, 0.6181], ["O", 0.194, 0.9815, 0.907], ["O", 0.5491, 0.4392, 0.5763], ["O", 0.118, 0.8065, 0.9577], ["O", 0.5953, 0.8519, 0.772], ["N", 0.9929, 0.4561, 0.4997], ["O", 0.0168, 0.1821, 0.7435], ["O", 0.2748, 0.4423, 0.6175], ["O", 0.1497, 0.1132, 0.9822], ["Si", 0.8807, 0.4684, 0.8157], ["Ho", 0.2832, 0.1369, 0.536], ["Si", 0.9652, 0.0442, 0.7337], ["O", 0.9593, 0.0428, 0.4975], ["O", 0.0029, 0.2821, 0.9587], ["O", 0.4879, 0.6555, 0.6626], ["O", 0.7728, 0.9304, 0.8859], ["N", 0.7781, 0.8725, 0.5481], ["O", 0.516, 0.483, 0.4961], ["O", 0.0013, 0.9682, 0.5856], ["Ho", 0.5236, 0.6369, 0.5979], ["O", 0.7308, 0.1649, 0.8887], ["Ho", 0.1045, 0.1681, 0.9108], ["O", 0.5881, 0.913, 0.669], ["Si", 0.5883, 0.1827, 0.8991], ["O", 0.039, 0.7585, 0.7921], ["Si", 0.4885, 0.177, 0.7758], ["Ho", 0.5576, 0.2549, 0.6131], ["O", 0.0058, 0.1646, 0.6319], ["O", 0.5361, 0.0639, 0.8762], ["Ho", 0.3978, 0.875, 0.7845], ["O", 0.299, 0.2048, 0.8869], ["O", 0.1501, 0.787, 0.5701], ["O", 0.7731, 0.2769, 0.4956], ["O", 0.8329, 0.562, 0.7799], ["Ho", 0.2407, 0.0733, 0.7235], ["O", 0.2635, 0.9943, 0.5759], ["N", 0.3753, 0.2335, 0.807], ["O", 0.4813, 0.8275, 0.5947], ["N", 0.143, 0.1657, 0.4711], ["O", 0.1331, 0.6256, 0.4636], ["Ho", 0.409, 0.8523, 0.6619], ["O", 0.0545, 0.9923, 0.6986]]}, "definitions": "The barrier for holes is the channel's valence edge less the insulator's, and that for electrons is the insulator's conduction edge less the channel's. By our own rule, the glass's valence edge passes over one filled level for every 20 anions, which in oxides usually puts it 0.2 to 0.7 eV under the highest, and with nitrogen can put it further. Its conduction edge passes over up to as many empty levels that are spread over fewer than ten atoms.", "run_times": ["r²SCAN and HSE06 on the channel's crystal in our DFT code (8 atoms): 44 s on 16 vCPUs (Intel Xeon).", "melt, quench and vibrations of the glass with PET-MAD, 6 runs (103 atoms): 984 to 1,941 s each on 4 vCPUs (AMD EPYC, Intel Xeon).", "r²SCAN relaxation of the glass in our DFT code, 6 runs (103 atoms): 131 to 362 s each on 16 vCPUs (AMD EPYC, Intel Xeon).", "levels of the glass in our DFT code, once with HSE06 and twice with dielectric-dependent PBE0, 6 runs (103 atoms): 192 to 350 s each on 16 vCPUs (AMD EPYC, Intel Xeon).", "melt and quench of the insulator on the channel with PET-MAD, 10 runs (232 atoms): 513 to 1,157 s each on 16 vCPUs (AMD EPYC, Intel Xeon).", "r²SCAN relaxation of the stack in our DFT code, 10 runs (232 atoms): 349 to 1,801 s each on 16 vCPUs (AMD EPYC, Intel Xeon)."]}